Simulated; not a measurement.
{"conductor": "TiSi2 (C54)", "space_group": "Fddd", "boundary": "(131) twin boundary", "disorientation_deg": 67, "guest": "Zn in place of Si", "series": ["The resistance that guests add to the (131) twin boundary of TiSi2 (C54)", "The resistance that Zn adds to conductors' grain boundaries"], "method": "Landauer transmission at zero bias between two semi-infinite perfect crystals, from plane-wave PAW DFT in our DFT code, in r²SCAN, PBEsol and LAK (the meta-GGA of Lebeda, Aschebrock and Kümmel), all on one structure. The junction's potential comes from a slab of 132 atoms, with about 15 Å or more of each crystal, k-points that span 38 Å or more, a Gaussian smearing of 0.1 eV and no search for lower electronic states. Each crystal's potential comes from a bulk run of its own. The plane waves fade out smoothly around 360 eV in r²SCAN, 330 eV in PBEsol and 570 eV in LAK. The conductance per area, G, is averaged over the electrons' energies at 300 K, with the atoms at rest, and is summed over 854 inequivalent k-points in r²SCAN, which the program refined. With G₁ and G₂ the perfect crystals' ballistic conductances, the specific resistance is 1/G − (1/G₁ + 1/G₂)/2, a formula that takes the arriving electrons' directions to be randomised. 1 fΩ m² is 10⁻¹⁵ Ω m². Those sizes and methods are of the cell with 2.74 guests per nm². The clean boundary has the same cutoffs, in its own repeat.", "structure_found_by": "The clean boundary is flat, ordered and at 0 K. 1,175 trials on interatomic potentials, ranked by the learned potential PET-MAD, proposed its forms, at the crystal's own composition. r²SCAN relaxed the best in a periodic bicrystal, whose boundaries are about 14 Å apart, and this is the lowest that ended soundly, or the simplest that ties with it. It was then set between two perfect crystals at r²SCAN's lattice, which were held at the offset of that bicrystal's grains, and r²SCAN relaxed the 21 Å between them again, in a slab with about 7 Å or more of each. At 1.37 guests per nm², a learned potential proposed the guest's sites, r²SCAN relaxed 8 of them, and the lowest sound one was taken. Each denser cell starts from that site in a smaller repeat, with no new search, so it needn't be the lowest form at its coverage, and whether it would form wasn't calculated. Every cell was relaxed as a bicrystal with guests at one of its two boundaries, whose grains could part and slide, and then between perfect crystals as the clean one was. The guests are an ordered array, and not a random one. The dilute guest had no moment over 0.1 μB, so no cell has spin.", "tests": "On 15 ordered grain boundaries in 11 conductors, 25 Å of each crystal in the slab changed the resistance by at most 0.5%. Relaxing a region about 10 Å thicker around each of those boundaries changed its resistance by at most 2%. As a second code, SIESTA with TBtrans repeated 200 of our smaller ordered boundaries in PBEsol, on the same structures and by the same formula. Of those, 95 had a guest, and 183 were drawn at random. It gave no result on 2 more. Our DFT code's whole resistance differed from SIESTA's by a median 1.3%, and by at most 20%. In seven null tests, in which the guest was the host's own atom in a shaken supercell, the resistance came within 1.5% of the clean boundary's, and our margin for a real change is twice that. Without the refined run, what the guests add in the main method moved by a median 0.2% of the clean boundary's resistance, and by at most 3%, in 51 cells of 19 cases. A null test at copper's coherent twin was then 3.6% off, so without that run the margin is 7% at a boundary that reflects under a tenth.", "lab_check": "We found no usable measurement of what a known amount of an impurity adds to a boundary's resistance. On elemental metals' clean boundaries this method missed its lab check, as in earlier studies, since real polycrystals resisted up to several times as much.", "the_dilute_site": {"about": "In r²SCAN, PBEsol and RPBE, on r²SCAN's structures, scaled to each method's lattice, at a fixed length and at 0 K. A negative energy favours the boundary over the guest's lowest such site in the bulk. In 20 tests, twice the area moved such an energy by about 0.04 eV on average (3 to 6% of the mean size), and by 0.2 eV at most. The lab check above isn't of these energies.", "sort": "in place of Si", "distance_from_the_boundary's_plane_A": 1.52, "segregation_energy_eV": {"r²SCAN": -0.57, "PBEsol": -0.51, "RPBE": -0.46}}, "by_coverage": [{"guests_per_nm2": 1.37, "guests'_spacing_along_their_rows_and_between_those_A": [8.3, 8.8], "doubts": ["Some of these results are doubtful; see the notes after them."], "results": {"r²SCAN": {"specific_resistance_fOhm_m2": 1.82, "conductance_per_fOhm_m2": 0.2921, "perfect_crystal's_ballistic_conductance_per_fOhm_m2": 0.623, "percent_of_channels_reflected": 53.1, "program's_estimate_of_the_k_sum's_error_in_the_conductance_percent": 0.7}, "PBEsol": {"specific_resistance_fOhm_m2": 1.82, "conductance_per_fOhm_m2": 0.2917, "perfect_crystal's_ballistic_conductance_per_fOhm_m2": 0.623, "percent_of_channels_reflected": 53.1, "program's_estimate_of_the_k_sum's_error_in_the_conductance_percent": 0.7}, "LAK": {"specific_resistance_fOhm_m2": 1.78, "conductance_per_fOhm_m2": 0.2968, "perfect_crystal's_ballistic_conductance_per_fOhm_m2": 0.628, "percent_of_channels_reflected": 52.7, "program's_estimate_of_the_k_sum's_error_in_the_conductance_percent": 0.6}}, "clean_boundary's_specific_resistance_fOhm_m2": {"r²SCAN": 1.94, "PBEsol": 1.92, "LAK": 1.91}, "added_resistance_fOhm_m2": {"r²SCAN": -0.12, "PBEsol": -0.1, "LAK": -0.13}, "added_as_percent_of_the_clean": {"r²SCAN": -6, "PBEsol": -5, "LAK": -7}, "agreement": "All 3 methods with a value have it lower the resistance, by 5% to 7%.", "in_r²SCAN": {"guest's_neighbours_within_1.25_times_its_shortest_bonds_A": {"Si": [2.48, 2.58, 2.76, 2.83, 2.88, 3.02, 3.06], "Ti": [2.53, 2.55, 2.6, 2.64, 2.82]}, "widening_over_the_clean_boundary_A": -0.04, "grains'_slide_from_the_start_A": 0.07, "largest_change_in_a_distance_under_3.5_A_from_the_start_A": 0.05, "guest's_Bader_charge_e": -0.3}, "notes_on_the_results": {"doubts": ["In r²SCAN and PBEsol and LAK this cell or the clean one lacks the second, refined self-consistent run, so their difference is less sure."]}}, {"guests_per_nm2": 2.74, "guests'_spacing_along_their_rows_and_between_those_A": [4.9, 7.5], "doubts": ["Some of these results are doubtful; see the notes after them."], "results": {"r²SCAN": {"specific_resistance_fOhm_m2": 1.75, "conductance_per_fOhm_m2": 0.2981, "perfect_crystal's_ballistic_conductance_per_fOhm_m2": 0.624, "percent_of_channels_reflected": 52.2, "program's_estimate_of_the_k_sum's_error_in_the_conductance_percent": 0.7}, "PBEsol": {"specific_resistance_fOhm_m2": 1.76, "conductance_per_fOhm_m2": 0.297, "perfect_crystal's_ballistic_conductance_per_fOhm_m2": 0.623, "percent_of_channels_reflected": 52.3, "program's_estimate_of_the_k_sum's_error_in_the_conductance_percent": 0.7}, "LAK": {"specific_resistance_fOhm_m2": 1.71, "conductance_per_fOhm_m2": 0.3032, "perfect_crystal's_ballistic_conductance_per_fOhm_m2": 0.629, "percent_of_channels_reflected": 51.8, "program's_estimate_of_the_k_sum's_error_in_the_conductance_percent": 0.7}}, "clean_boundary's_specific_resistance_fOhm_m2": {"r²SCAN": 1.94, "PBEsol": 1.92, "LAK": 1.91}, "added_resistance_fOhm_m2": {"r²SCAN": -0.19, "PBEsol": -0.16, "LAK": -0.2}, "added_as_percent_of_the_clean": {"r²SCAN": -10, "PBEsol": -8, "LAK": -11}, "agreement": "All 3 methods with a value have it lower the resistance, by 8% to 11%.", "in_r²SCAN": {"guest's_neighbours_within_1.25_times_its_shortest_bonds_A": {"Si": [2.46, 2.54, 2.74, 2.86, 2.87, 3.0, 3.07], "Ti": [2.47, 2.49, 2.59, 2.64, 2.81]}, "widening_over_the_clean_boundary_A": -0.06, "grains'_slide_from_the_start_A": 0.2, "largest_change_in_a_distance_under_3.5_A_from_the_start_A": 0.13, "guest's_Bader_charge_e": -0.33}, "notes_on_the_results": {"doubts": ["In r²SCAN and PBEsol and LAK this cell or the clean one lacks the second, refined self-consistent run, so their difference is less sure."]}}], "the_boundary": {"about": "In r²SCAN, for the clean boundary in the periodic bicrystal. A bond joins unlike atoms within 3.47 Å. An atom is disturbed if its neighbours lie, as a root mean square, over a tenth of the shortest bond from their places in either grain.", "lattice_constants_A": [4.779, 8.228, 8.521], "energy_J_m2": 0.543, "excess_volume_A3_per_A2": -0.03, "repeat's_area_A2": 36.6, "the_boundary's_plane_is": "no mirror or glide plane", "disturbed_atoms_per_nm2": 32.8, "net_bonds_missing_per_nm2": 2.7, "shortest_distances_A": {"bicrystal": {"Si–Si": 2.42, "Si–Ti": 2.49, "Ti–Ti": 3.11}, "bulk": {"Si–Si": 2.52, "Si–Ti": 2.55, "Ti–Ti": 3.19}}}, "structure_at_2.74_guests_per_nm2": {"guest's_place_among_the_atoms_between_counted_from_0": 24, "repeat_in_the_plane_A": [[4.885, 0.0, 0.0], [1.3787, 7.4844, 0.0]], "lower_crystal": {"fills_the_heights_below_A": 2.978, "vectors_A": [[-4.885, 0.0, 0.0], [-1.3787, -7.4844, 0.0], [-2.5475, -3.482, 2.2912]], "atoms_A": [["Ti", 2.489, 3.42, 12.429], ["Ti", 3.763, 4.03, 9.565], ["Si", 5.037, 3.905, 5.584], ["Si", 5.037, 5.375, 7.818], ["Si", 3.763, 2.503, 7.245], ["Si", 3.763, 5.556, 11.885]]}, "atoms_between_A": [["Si", 3.868, 4.855, 3.24], ["Ti", 5.038, 2.379, 3.264], ["Si", 2.698, 7.387, 3.301], ["Si", 1.424, 5.99, 4.963], ["Ti", 2.595, 3.509, 4.988], ["Si", 3.76, 1.042, 5.022], ["Si", 1.318, 1.373, 5.528], ["Ti", 3.867, 6.381, 5.55], ["Si", 5.037, 3.9, 5.574], ["Si", 3.763, 2.509, 7.242], ["Ti", 0.046, 0.033, 7.289], ["Si", 2.587, 5.035, 7.296], ["Si", 5.036, 5.373, 7.8], ["Ti", 1.316, 2.899, 7.871], ["Si", 2.492, 0.437, 7.883], ["Si", 2.607, 6.518, 9.531], ["Ti", 3.78, 4.038, 9.563], ["Si", 4.938, 1.548, 9.661], ["Ti", 5.047, 6.862, 10.075], ["Si", 2.487, 1.89, 10.112], ["Si", 1.338, 4.425, 10.144], ["Si", 4.963, 3.083, 11.956], ["Si", 3.793, 5.687, 11.961], ["Ti", 1.244, 0.59, 11.968], ["Zn", 3.678, 0.993, 12.169], ["Si", 1.35, 5.863, 12.223], ["Ti", 2.514, 3.537, 12.381], ["Ti", 4.963, 4.658, 14.133], ["Si", 1.205, 2.257, 14.145], ["Si", 3.812, 7.062, 14.155], ["Si", 1.327, 6.934, 14.463], ["Ti", 3.674, 1.811, 14.63], ["Si", 2.539, 4.292, 14.808], ["Ti", 1.253, 0.683, 16.324], ["Si", 3.808, 5.714, 16.35], ["Si", 4.936, 3.158, 16.435], ["Ti", 1.355, 5.295, 16.905], ["Si", 2.503, 2.823, 16.922], ["Si", 3.703, 0.301, 16.966], ["Si", 4.961, 1.667, 18.651], ["Ti", 3.788, 4.143, 18.682], ["Si", 2.612, 6.628, 18.685], ["Si", 5.055, 6.287, 19.197], ["Ti", 2.519, 1.277, 19.221], ["Si", 1.347, 3.754, 19.261], ["Si", 2.618, 5.154, 20.919], ["Ti", 0.065, 0.142, 20.953], ["Si", 3.784, 2.619, 20.983], ["Si", 1.342, 2.282, 21.487], ["Ti", 5.057, 4.762, 21.509], ["Si", 3.888, 7.237, 21.546], ["Si", 3.783, 1.149, 23.207], ["Ti", 2.616, 3.628, 23.24], ["Si", 1.446, 6.103, 23.261]], "upper_crystal": {"fills_the_heights_above_A": 23.525, "vectors_A": [[4.885, 0.0, 0.0], [1.3787, 7.4844, 0.0], [2.5475, 3.482, 2.2912]], "atoms_A": [["Ti", 3.889, 4.236, 26.103], ["Ti", 2.615, 3.626, 23.239], ["Si", 1.341, 3.751, 19.258], ["Si", 1.341, 2.281, 21.492], ["Si", 2.615, 5.152, 20.919], ["Si", 2.615, 2.1, 25.558]]}}, "run_times": ["r²SCAN relaxation between two leads, in our DFT code (90 atoms): 16 s on one H200.", "r²SCAN relaxation of a bicrystal and its third vector, in our DFT code, 2 runs (144 atoms): 300 to 328 s each on 32 vCPUs (Intel Xeon).", "r²SCAN relaxation between two leads, in our DFT code (180 atoms): 305 s on 32 vCPUs (AMD EPYC).", "r²SCAN transmission in our DFT code, 3 runs (132 to 264 atoms): 889 to 2,503 s each on 32 vCPUs (AMD EPYC, Intel Xeon).", "PBEsol transmission in our DFT code, 3 runs (132 to 264 atoms): 740 to 2,410 s each on 32 vCPUs (AMD EPYC, Intel Xeon).", "LAK transmission in our DFT code, 3 runs (132 to 264 atoms): 1,898 to 4,044 s each on 32 vCPUs (AMD EPYC, Intel Xeon).", "r²SCAN relaxation of a bicrystal and its third vector, in our DFT code, 2 runs (72 atoms): 106 to 118 s each on 16 vCPUs (AMD EPYC 9755, Intel Xeon Platinum 8375C).", "r²SCAN relaxation between two leads, in our DFT code (90 atoms): 21 s on one H100."]}